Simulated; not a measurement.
{"formula": "Sr2Au5Ga3", "space_group": "P-4m2", "property": "Bader charges", "method": {"name": "r²SCAN, with Bader's analysis of the density", "program": "our DFT code", "known_error": "In our tests on over 100 crystals, our DFT code's and VASP's mean charges of an element differed by 0.01 e in the median, and by about 0.3 e at most, in perchlorates, where our DFT code's match a calculation with all the electrons."}, "notes": ["Sites are numbered by element in the order of the structure's list, and are given only where an element's atoms differ by 0.05 e or more.", "A Bader charge is not an oxidation state: in a salt it's usually smaller, and in an alloy it also counts how the atoms share the space.", "Our own script averages the atoms' charges, and gives any maximum of the density on a bond between two like atoms of a non-metal or metalloid to those atoms.", "Electrons between the atoms, as in an electride, count as an atom's unless the density has a maximum there.", "The values leave out spin–orbit coupling."], "values": {"mean_charges_e": {"Sr": 1.47, "Au": -0.63, "Ga": 0.07}, "charges_of_unlike_sites_e": {"Au1": -0.34, "Au2": -0.36, "Au3": -0.99, "Au4": -0.72, "Ga1": -0.06, "Ga2": 0.13}, "mean_basin_volumes_Å3": {"Sr": 18.8, "Au": 24.8, "Ga": 18.7}}, "structure": {"cell": {"a": 4.361, "c": 11.432}, "sites": [["Sr", "2g", 0, 0.5, 0.2455], ["Au", "1a", 0, 0, 0], ["Au", "1b", 0.5, 0.5, 0], ["Au", "1c", 0.5, 0.5, 0.5], ["Au", "2g", 0, 0.5, 0.8443], ["Ga", "1d", 0, 0, 0.5], ["Ga", "2g", 0, 0.5, 0.6261]], "relaxed_in": "r²SCAN", "starting_structure": "a calculated one from the Alexandria database"}, "ground_state": {"method": "r²SCAN", "program": "our DFT code", "energy_above_hull_meV_per_atom": 61, "magnetic_order": "none"}, "notes_on_the_results": {"notes": ["The remaining notes are on the crystal's structure and ground state.", "Another structure of this formula, one from Alexandria in space group Ibam, lies 54 meV per atom below the crystal."]}, "run_times": {"this_property": ["Our DFT code, r²SCAN single point with Bader charges (10 atoms, 384 k-points): 66 s on 4 vCPUs (Intel Xeon)."]}}